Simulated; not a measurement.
{"formula": "Sr3Mn2MoO9", "space_group": "P-3m1", "property": "phonon spectrum", "method": {"name": "harmonic phonons by finite displacements in r²SCAN+U", "program": "Our DFT code for the forces and phonopy 4.13 for the interpolation, with our own scripts for the force constants and sums", "known_error": "In our tests of r²SCAN, 11 of 136 crystals with a measured structure had an imaginary mode, and in 7 crystals whose lowest mode was at 20i to 73i cm⁻¹, VASP's lay within 9 cm⁻¹ of it."}, "notes": ["The force constants are from frozen waves at 4 distinct wavevectors, on a superlattice that is at least 11 Å across.", "The electrons are smeared by 0.15 eV, which weakens any anomaly that comes from the Fermi surface.", "The zone's boundary is listed only where a wave doubles the cell.", "r²SCAN can invent an imaginary mode in a magnetic metal: in our test it gave a stable ferromagnet (hcp Co) a large one, in two programs.", "The k-points can move a metal's low modes far: in our tests a denser mesh raised one by half in one metal, and made a large imaginary one real in another.", "The dispersion's lines are in the reciprocal axes of the conventional cell, and run from Γ up to the wave that doubles the primitive cell. A point with * is interpolated, which is least sure for the lowest branches, and can make a real mode imaginary.", "A negative frequency is an imaginary one.", "The remaining notes are on the crystal's structure and ground state.", "r²SCAN+U can choose the wrong magnetic order, or give one to a crystal that really has none."], "caution": "Some of these results are doubtful; see the notes after them.", "structure": {"cell": {"a": 5.556, "c": 6.843}, "sites": [["Sr", "1a", 0, 0, 0], ["Sr", "2d", "1/3", "2/3", 0.3154], ["Mn", "2d", "1/3", "2/3", 0.8415], ["Mo", "1b", 0, 0, 0.5], ["O", "3e", 0.5, 0, 0], ["O", "6i", 0.1621, 0.8379, 0.6606]], "relaxed_in": "r²SCAN+U (U = 1.7 eV on Mn and 2.7 eV on Mo)", "starting_structure": "a calculated one from the Alexandria database"}, "values": {"has_imaginary_modes": true, "most_imaginary_frequency_cm-1": -98, "most_imaginary_at": "A", "highest_frequency_cm-1": 829, "optical_frequencies_at_gamma_cm-1": [71, 71, 84, 89, 89, 105, 108, 112, 112, 117, 121, 121, 125, 137, 137, 189, 235, 238, 238, 268, 268, 308, 308, 310, 326, 326, 328, 329, 377, 377, 398, 398, 424, 424, 434, 446, 569, 569, 597, 597, 612, 826], "frequencies_at_zone_boundary_cm-1": {"A": [-98, -98, -93, 72, 72, 78, 78, 110, 125, 125, 126, 126, 126, 138, 151, 151, 170, 188, 200, 204, 250, 250, 286, 286, 307, 307, 346, 346, 346, 348, 353, 353, 410, 410, 422, 423, 429, 429, 469, 558, 558, 605, 605, 679, 823], "M": [-70, 84, 91, 93, 97, 101, 101, 108, 112, 126, 130, 133, 154, 172, 181, 184, 186, 196, 225, 240, 248, 273, 274, 281, 282, 296, 323, 334, 353, 361, 394, 402, 403, 406, 410, 431, 443, 449, 462, 553, 574, 603, 619, 626, 811], "L": [82, 83, 90, 95, 97, 101, 105, 111, 117, 127, 137, 137, 155, 156, 168, 170, 172, 200, 252, 257, 263, 265, 271, 278, 279, 298, 304, 345, 345, 355, 381, 401, 401, 402, 407, 434, 438, 456, 462, 578, 579, 587, 615, 628, 810]}, "dispersion_cm-1": {"(ζ, 0, 0)": {"ζ = 0": [0, 0, 0, 71, 71, 84, 89, 89, 105, 108, 112, 112, 117, 121, 121, 125, 137, 137, 189, 235, 238, 238, 268, 268, 308, 308, 310, 326, 326, 328, 329, 377, 377, 398, 398, 424, 424, 434, 446, 569, 569, 597, 597, 612, 826], "ζ = 1/4*": [-39, 53, 64, 96, 106, 108, 108, 110, 111, 117, 121, 123, 130, 138, 146, 151, 179, 180, 227, 228, 243, 258, 259, 282, 300, 307, 319, 322, 346, 363, 372, 378, 383, 404, 412, 420, 427, 448, 455, 543, 553, 602, 607, 624, 821], "ζ = 1/2": [-70, 84, 91, 93, 97, 101, 101, 108, 112, 126, 130, 133, 154, 172, 181, 184, 186, 196, 225, 240, 248, 273, 274, 281, 282, 296, 323, 334, 353, 361, 394, 402, 403, 406, 410, 431, 443, 449, 462, 553, 574, 603, 619, 626, 811]}, "(ζ, ζ, 0)": {"ζ = 0": [0, 0, 0, 71, 71, 84, 89, 89, 105, 108, 112, 112, 117, 121, 121, 125, 137, 137, 189, 235, 238, 238, 268, 268, 308, 308, 310, 326, 326, 328, 329, 377, 377, 398, 398, 424, 424, 434, 446, 569, 569, 597, 597, 612, 826], "ζ = 1/3*": [44, 88, 88, 94, 94, 95, 102, 117, 117, 119, 119, 130, 169, 171, 171, 176, 198, 198, 234, 234, 242, 254, 254, 278, 298, 321, 321, 367, 367, 370, 378, 378, 378, 391, 423, 423, 447, 458, 458, 582, 582, 609, 628, 628, 808], "ζ = 1/2": [-70, 84, 91, 93, 97, 101, 101, 108, 112, 126, 130, 133, 154, 172, 181, 184, 186, 196, 225, 240, 248, 273, 274, 281, 282, 296, 323, 334, 353, 361, 394, 402, 403, 406, 410, 431, 443, 449, 462, 553, 574, 603, 619, 626, 811]}, "(0, 0, ζ)": {"ζ = 0": [0, 0, 0, 71, 71, 84, 89, 89, 105, 108, 112, 112, 117, 121, 121, 125, 137, 137, 189, 235, 238, 238, 268, 268, 308, 308, 310, 326, 326, 328, 329, 377, 377, 398, 398, 424, 424, 434, 446, 569, 569, 597, 597, 612, 826], "ζ = 1/4*": [-62, -60, -60, 44, 44, 85, 94, 94, 114, 117, 117, 123, 124, 124, 144, 144, 151, 160, 211, 227, 246, 246, 280, 280, 301, 301, 328, 338, 338, 342, 367, 367, 372, 403, 403, 424, 427, 427, 457, 564, 564, 601, 601, 639, 829], "ζ = 1/2": [-98, -98, -93, 72, 72, 78, 78, 110, 125, 125, 126, 126, 126, 138, 151, 151, 170, 188, 200, 204, 250, 250, 286, 286, 307, 307, 346, 346, 346, 348, 353, 353, 410, 410, 422, 423, 429, 429, 469, 558, 558, 605, 605, 679, 823]}}, "density_of_states": {"bin_width_cm-1": 50, "percent_of_modes": [1, 10, 18, 9, 7, 9, 10, 7, 11, 3, 1, 5, 5, 0, 0, 0, 2], "percent_imaginary": 1.2}, "mean_frequency_cm-1": null, "zero_point_energy_meV_per_atom": null, "vibrational_entropy_J_per_K_mol_atoms": null, "isochoric_heat_capacity_J_per_K_mol_atoms": null}, "ground_state": {"method": "r²SCAN+U", "program": "our DFT code", "energy_above_hull_meV_per_atom": 9, "magnetic_order": "ferromagnetic", "kind_of_order_is_decided_in_this_method": false}, "notes_on_the_results": {"notes": ["The imaginary modes weren't calculated again with more k-points, although too few can make one where the bands are steep.", "There are imaginary modes at 2 of the 4 wavevectors that were calculated. The lowest calculated mode is 98i cm⁻¹ at A. It has 100% of its kinetic energy on O. O moves furthest. So the crystal, as calculated, would distort at 0 K, unless zero-point motion prevents it. Heat can make such a structure stable, which harmonic phonons can't show.", "The sums over the modes don't count as values, since they need every mode to be real. With every imaginary mode, which is 1.2% of all, taken as a real one of the same size, the sums over the zone give a mean frequency of 294 cm⁻¹, a zero-point energy of 54.7 meV per atom, and at 298 K an entropy of 24.0 and a heat capacity of 20.5 J/(K·mol of atoms). The lowest gap in the spectrum runs from 469 to 536 cm⁻¹.", "It's calculated as a metal, without LO–TO splitting, so if the real crystal has a gap, the top of each band of modes may be too low.", "The forces are those of its calculated ferromagnetic order at 0 K.", "The remaining notes are on the crystal's structure and ground state.", "The Mn ions lie on a symmetry axis and, by a rough count from the net moment, may have their d level partly filled, and no run started from a Jahn–Teller distortion that alternates from ion to ion. So r²SCAN+U could have missed a gap that needs such a distortion, or an order of the orbitals or charges.", "The crystal comes out as a metal with its U, which suits insulators: a U favours moments, and an order of charges or orbitals that would open a gap can be missed."]}, "run_times": {"this_property": ["Our DFT code, r²SCAN+U single point, 57 runs (spin-polarised): from 18 s (15 atoms, 288 k-points) to 4.6 min (30 atoms, 144 k-points) on 16 vCPUs, summing to 1.8 h.", "phonopy, phonon spectrum and thermal properties from given force constants (15 atoms): 2 s on 4 vCPUs (AMD EPYC).", "phonopy, phonon density of states from given force constants (15 atoms): 2 s on 4 vCPUs (AMD EPYC).", "phonopy, phonon dispersion from given force constants (15 atoms): 2 s on 4 vCPUs (AMD EPYC).", "Together these used 28 vCPU-hours."]}}